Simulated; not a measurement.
{"formula": "Mg6ZrO8", "space_group": "Fm-3m", "property": "point defect", "of": {"defect": "Li on Mg's site"}, "method": {"name": "DD-RSH-CAM supercell at one k-point, with the atoms held where r²SCAN left them after a search in PBEsol, and corrected for its size", "program": "VASP 6.6.1, with our DFT code for the band gap and the permittivities, and pydefect 0.10.1 for the correction", "known_error": "Four deep acceptors' levels were 0.4 to 1.2 eV deeper than measured."}, "notes": ["Charges from +1 to −1 were calculated, in a supercell of 90 atoms whose images lie 10.5 Å apart. There, at one mean-value k-point, away from Γ, VASP relaxed ten defect structures with PBEsol, and then, with r²SCAN, the best at each charge that the defect held. A relaxation stops, often at its first step in the second functional, once it is predicted to gain under 4 meV more in the first or 8 meV in the second, and that gain is counted. One that runs out of steps may have up to 50 meV left. The size correction (after Kumagai and Oba) uses a static permittivity of 12.2.", "VASP then ran DD-RSH-CAM on three of the defect's structures and on the perfect cell, with the atoms held. Those are the states that were stable in r²SCAN or might become so, and the hybrid hasn't tested any other charge. The valence-band top is the perfect cell's highest level, moved by r²SCAN's step from its k-point to the true top, and the gap of 8.1 eV is DD-RSH-CAM's by our DFT code. DD-RSH-CAM's share of exact exchange falls from 100% at short range to 31% at long range, which is the inverse of the crystal's electronic permittivity, and is half way between at 0.3 Å. Where a band edge is made of d levels whose shell isn't full, DD-RSH-CAM's gap can be far too wide: by 1 to 3 eV in the monoxides from MnO to NiO (Liu et al., 2020, J. Phys.: Condens. Matter 32, 015502). In our tests it is 0.7 eV too wide in TiO₂, whose shell is empty, and in LiCoO₂, whose cobalt has no moment, it is 6.5 eV where HSE06 gives 4.2.", "This Li has no valence electron left to give once the defect's charge is −1, so at +1 the further holes are on the host's atoms. Only the nearest neighbours are listed, so longer bonds may be left out.", "The remaining notes are on the crystal's structure and ground state.", "The gap in r²SCAN is typically 20 to 30% too narrow, by our tests."], "caution": "Some of these results are doubtful; see the notes after them.", "values": {"host_band_gap_eV": 8.13, "stable_charges": [1, 0, -1], "further_charges_may_be_stable": true, "transition_levels": [{"charges": "+1/0", "above_valence_band_eV": 1.49, "below_conduction_band_eV": 6.64}, {"charges": "0/-1", "above_valence_band_eV": 1.95, "below_conduction_band_eV": 6.17}]}, "structure": {"cell": {"a": 8.577}, "sites": [["Mg", "24d", 0, 0.25, 0.25], ["Zr", "4a", 0, 0, 0], ["O", "8c", 0.25, 0.25, 0.25], ["O", "24e", 0.2404, 0, 0]], "relaxed_in": "r²SCAN", "starting_structure": "a guess, made by putting other elements into a structure that a learned potential had relaxed, and scaling its cell"}, "ground_state": {"method": "r²SCAN", "program": "our DFT code", "energy_above_hull_meV_per_atom": 139, "magnetic_order": "none"}, "notes_on_the_results": {"notes": ["The perfect crystal gains by a distortion that a defect or a carrier set off in another calculation, so it is probably unstable at 0 K, and these numbers are for the undistorted form.", "As the Fermi level rises through the gap, the defect's charge goes from +1 to 0, then −1. (+1/0) lies 1.49 eV above the valence-band top and 6.64 eV below the conduction-band bottom. (0/−1) lies 1.95 eV above the valence-band top and 6.17 eV below the conduction-band bottom.", "Counting from the valence-band top, the study from r²SCAN's energies, in HSE06's gap of 6.2 eV, has (0/−1) at 1.13 eV. That puts (0/−1) 5.08 eV below HSE06's conduction-band bottom. That study's energy at a charge of 0 isn't plain r²SCAN's, whose self-interaction tends to spread a carrier. The trapped hole's energy is taken from its orbital, as calculated in the same structure without that carrier.", "At a charge of −1, it has 6 O at 2.19 to 2.27 Å, where Mg had 6 O at 2.15 Å. At a charge of 0, with one unpaired electron and 80% of the atoms' spin on one O, it has 5 O at 2.01 to 2.38 Å, where Mg had 6 O at 2.15 Å (of which 1 O is now 2.52 Å away), and lies 0.3 Å off the site. At a charge of +1, it has 5 O at 1.92 to 2.23 Å, where Mg had 6 O at 2.15 Å (of which 1 O is now 2.75 Å away), and lies 0.6 Å off the site, and one O atom has moved 1.2 Å off its site, and two O have formed a bond of 1.55 Å.", "At a charge of +1, DD-RSH-CAM leaves a force of 1.4 eV/Å, net of any in the perfect cell, on an atom, so that state might gain up to some tenths of an eV by relaxing. With self-interaction taken out, the study in r²SCAN traps a hole 1.13 eV from the valence-band top, at a charge of 0. Methods can differ by half an eV or more on such a carrier, even on one structure.", "No starting structure put a second hole into the first one's distortion, so a state with two may lie lower than any here, which would deepen its level or add one.", "In the study in r²SCAN, the last hole at a charge of +1 is bound hardly more deeply, if at all, than one that traps itself in the perfect crystal, which gains 0.58 eV with its self-interaction avoided. So it may belong or pass to the host, and that charge may not be stable."]}, "run_times": {"this_property": ["Our DFT code, r²SCAN DFPT permittivity and Born charges with their ground state (15 atoms, 4×4×4 k-mesh, further k-points of its own for the field's response): 18 s on 4 vCPUs (AMD EPYC).", "Our DFT code, RPA@r²SCAN dielectric matrix at one q-point with its ground state (15 atoms, 4 k-points, 658 empty bands, 150 eV screening cutoff): 7 s on 16 vCPUs (AMD EPYC).", "Our DFT code, DD-RSH-CAM single point (15 atoms, 3×3×3 k-mesh): 10 s on 16 vCPUs (AMD EPYC).", "Our DFT code, DD-RSH-CAM's screened stand-in single point with band energies (15 atoms, 3×3×3 k-mesh, bands at 1 k-point): 15 s on 16 vCPUs (AMD EPYC).", "Our DFT code, r²SCAN single point (15 atoms, 4×4×4 k-mesh): 4 s on 4 vCPUs (AMD EPYC).", "Our DFT code, HSE06 single point with band energies (15 atoms, 3×3×3 k-mesh, bands at 1 k-point): 13 s on 16 vCPUs (AMD EPYC).", "Our DFT code, r²SCAN single point with band energies (15 atoms, 5×5×5 k-mesh, bands at 4 k-points): 6 s on 4 vCPUs (AMD EPYC).", "Our DFT code, r²SCAN DFPT Γ-point phonons, permittivity and Born charges with their ground state (15 atoms, 4×4×4 k-mesh, further k-points of its own for the field's response): 17 s on 16 vCPUs (AMD EPYC).", "pydefect, finite-size charge corrections, 18 runs: 2 to 3 s each on 4 vCPUs, summing to 40 s.", "Its runs, timed or not, include those on the perfect crystal, and the semilocal search for the defect's structures."]}}